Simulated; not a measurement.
{"material": "amorphous Al₆₅Si₃₅ oxynitride with 48% N", "nominal_atomic_percent": {"Al": 27.65, "N": 27.58, "O": 29.88, "Si": 14.89}, "how_its_cells_were_made": "The learned potential PET-MAD-S 1.6 cooled 6 melts of about 101 atoms (starting temperature 3800 to 4200 K) at 83 to 91 K/ps, with its pressure corrected to DFT's, to 45% of their starting temperature, and then to 300 K in a few ps. VASP, in r²SCAN+rVV10 without spin, then relaxed each glass's atoms and volume at 0 K. Springs kept the hot anions from pairing. So fast a quench leaves more disorder than a real glass has, and the composition may really crystallise or unmix.", "cell": "Number 1 of 6. One cell's values scatter about the glass's.", "atoms_in_the_cell": {"Al": 28, "N": 28, "O": 30, "Si": 15}, "structure": {"method": "A learned potential's quench, last relaxed in r²SCAN+rVV10 by our DFT code.", "cubic_cell_side_angstrom": 10.512, "positions_angstrom": {"Al": [[6.84, 5.91, 7.38], [3.27, 2.12, 6.28], [3.32, 9.69, 5.03], [4.28, 9.73, 10.45], [0.79, 3.13, 6.82], [9.4, 6.68, 8.22], [4.15, 6.73, 5.08], [5.0, 3.31, 8.68], [0.69, 8.48, 8.51], [1.65, 2.39, 4.01], [5.21, 5.3, 1.9], [8.24, 9.47, 7.11], [4.74, 3.79, 3.99], [6.42, 8.64, 9.24], [9.3, 9.31, 0.49], [7.71, 6.51, 10.42], [5.08, 0.33, 7.89], [0.36, 0.14, 5.91], [3.92, 7.19, 8.05], [5.41, 9.66, 3.41], [5.48, 2.22, 1.27], [1.91, 5.5, 7.35], [9.06, 6.53, 3.3], [2.79, 5.98, 2.5], [0.22, 2.89, 9.91], [7.91, 3.3, 4.49], [2.83, 0.34, 2.16], [0.15, 5.71, 0.5]], "N": [[6.6, 6.31, 1.33], [1.14, 4.49, 10.13], [8.91, 2.66, 3.08], [1.35, 0.94, 2.95], [9.43, 0.19, 1.64], [3.36, 0.37, 9.11], [3.61, 5.22, 1.02], [5.85, 10.42, 9.67], [9.71, 5.46, 1.99], [3.93, 1.24, 1.02], [6.15, 4.32, 7.79], [3.51, 0.13, 6.55], [4.86, 8.58, 4.85], [0.38, 8.72, 10.32], [10.26, 7.07, 4.69], [4.33, 5.56, 3.63], [7.11, 1.35, 1.2], [6.39, 9.48, 7.39], [5.46, 6.92, 6.66], [8.0, 8.05, 3.0], [7.72, 8.44, 0.23], [10.18, 2.66, 8.15], [6.19, 3.47, 4.97], [1.18, 1.76, 5.69], [5.04, 2.08, 7.24], [8.98, 4.82, 4.4], [8.57, 5.95, 6.83], [0.62, 8.8, 2.61]], "O": [[7.75, 8.64, 5.55], [1.41, 1.69, 10.37], [7.9, 2.54, 6.5], [9.39, 2.7, 0.48], [0.67, 6.74, 8.02], [6.93, 10.4, 3.88], [5.9, 2.58, 10.0], [5.53, 8.9, 1.85], [2.99, 6.55, 6.43], [2.49, 3.6, 7.16], [0.94, 10.12, 7.6], [2.43, 7.21, 3.79], [0.52, 4.84, 6.27], [2.58, 8.49, 8.17], [1.54, 9.26, 5.11], [1.56, 6.78, 1.25], [5.45, 3.55, 2.34], [2.82, 9.29, 1.09], [9.33, 8.5, 8.08], [9.64, 10.13, 4.3], [9.31, 6.07, 9.88], [3.17, 5.7, 8.8], [3.47, 3.23, 9.64], [3.86, 10.49, 3.53], [4.7, 8.15, 9.47], [3.4, 2.73, 4.53], [7.05, 6.92, 8.84], [9.2, 0.4, 6.74], [7.98, 1.19, 8.86], [0.98, 3.87, 3.32]], "Si": [[0.06, 10.42, 2.82], [2.98, 1.66, 10.17], [9.73, 5.71, 5.66], [8.7, 1.77, 1.62], [9.89, 4.12, 3.02], [2.79, 4.77, 10.16], [1.01, 7.98, 4.11], [2.57, 10.1, 7.84], [6.28, 3.13, 6.6], [6.88, 7.96, 1.68], [6.03, 8.4, 6.1], [1.38, 8.41, 1.11], [8.14, 9.36, 4.06], [6.85, 1.18, 10.05], [8.88, 1.81, 7.64]]}}, "density": {"method": "The volume that VASP's r²SCAN+rVV10 gave after the learned potential's quench.", "known_error": "It was 4% from the measured density (root mean square) in 45 oxide glasses and dense films.", "g_per_cm3": 2.93}, "thermal_conductivity": {"method": "Calculated by the harmonic theory of Allen and Feldman, in r²SCAN+rVV10 without spin, by our plane-wave PAW DFT code. That relaxed the cell's atoms again at its volume, to 0.003 eV/Å, and found its force constants by perturbation theory, at 500 eV and Γ. They were interpolated to 4×4×4 wavevectors, with the long-ranged forces of the Born charges. A mode's diffusivity sums its couplings to the others by the heat flux, and we gave that sum's delta function a Gaussian's standard deviation of 1.6 meV, which is four spacings of the lower half of the modes. The modes have Bose–Einstein statistics, and the structure is frozen at every temperature. Anharmonicity, the long free paths of sound waves, any electrons' heat and a film's interfaces are left out.", "known_error": "It usually reads low, and it failed its check on films. For about 55 bulk oxide glasses at room temperature, it gave a median 0.8 of the measured value, and 0.65 to 1.1 for eight in ten. About a quarter of those were measured as diffusivities, which we multiplied by our own heat capacities. For 19 oxide and nitride films the median was 0.8 too, but that range was 0.5 to 1.6, and it predicted the changes between one laboratory's films no better than assuming none. In–Zn and In–Ga–Zn oxides read 0.45 to 0.75, and no oxide of Hf or Zr could be checked. Other temperatures are nearly unchecked, and the cold values can be much lower still, as Si₃N₄'s was at 100 K.", "cautions": ["Some of these results are doubtful; see the notes after them."], "at_300_k_w_per_m_k": 1.38, "along_x_y_and_z_at_300_k_w_per_m_k": [1.52, 1.24, 1.37], "by_temperature_w_per_m_k": {"100 K": 0.521, "150 K": 0.833, "200 K": 1.07, "250 K": 1.25, "300 K": 1.38, "400 K": 1.55, "500 K": 1.65, "600 K": 1.71}, "notes_on_the_results": {"cautions": ["In this cell, halving or doubling the Gaussian changes the value at 100 K by 14%."]}}, "dielectric_response": {"method": "Perturbation theory in r²SCAN+rVV10 by our DFT code, on a shifted 2×2×2 mesh, with the ions' part from the harmonic modes at Γ. One soft mode can dominate that part in a cell.", "known_error": "These weren't themselves checked against measurements. In 356 oxide cells both constants were a median 2% above those of a method in VASP, whose static constant erred by about 25% against measured oxides. That one was 1.6 to 1.8 times too high for five of nine films with much La or Zr, and only 0.4 to 0.6 of the four highest measured constants, those of Nb₂O₅, SrTa₂O₆, LaLuO₃ and a bismuth borate.", "electronic_dielectric_constant": 3.31, "static_dielectric_constant": 7.97, "mean_born_charges_e": {"Al": 2.72, "N": -2.24, "O": -1.98, "Si": 3.07}}, "run_times": ["r²SCAN+rVV10 relaxation, perturbation theory with a field and Allen–Feldman sums in our DFT code (101 atoms): 366 s on 16 vCPUs (AMD EPYC)."]}